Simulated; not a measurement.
{"formula": "Bi14Mo5O36", "space_group": "C2", "property": "effective masses", "method": {"name": "r²SCAN without spin–orbit coupling or phonons, as the bare bands' conductivity masses, averaged over each edge's carriers at 300 K", "program": "The DFT code and BoltzTraP2 26.3.1"}, "notes": ["A carrier's mass is the harmonic mean over directions.", "The distance to the next band is the least at one k-point, among the states within 0.1 eV of the edge.", "A density-of-states mass gives the effective density of states at 300 K, and can lie under the conductivity mass where a band isn't parabolic.", "Spin–orbit coupling on its heavy atoms can change the masses markedly.", "Coordinates of k are in the reciprocal axes of the conventional cell."], "caution": "Some of these results are doubtful; see the notes after them.", "structure": {"cell": {"a": 34.482, "b": 5.665, "c": 8.664, "beta": 99.48}, "sites": [["Bi", "4c", 0.0262, 0.0002, 0.3269], ["Bi", "4c", 0.0518, 0.5, 0.6066], ["Bi", "4c", 0.1049, 0.4775, 0.2677], ["Bi", "4c", 0.1301, 0.9735, 0.5569], ["Bi", "4c", 0.1805, 0.008, 0.2253], ["Bi", "4c", 0.2101, 0.5618, 0.5322], ["Bi", "4c", 0.2414, 0.0035, 0.811], ["Mo", "2a", 0, 0.4903, 0], ["Mo", "4c", 0.0814, 0.9861, 0.9399], ["Mo", "4c", 0.1612, 0.516, 0.9008], ["O", "2b", 0, 0.213, 0.5], ["O", "2b", 0, 0.71, 0.5], ["O", "4c", 0.0136, 0.32, 0.8446], ["O", "4c", 0.0393, 0.6706, 0.0888], ["O", "4c", 0.0452, 0.8557, 0.7937], ["O", "4c", 0.0682, 0.1389, 0.1045], ["O", "4c", 0.0732, 0.2664, 0.4285], ["O", "4c", 0.0764, 0.7551, 0.4464], ["O", "4c", 0.1053, 0.1897, 0.8355], ["O", "4c", 0.1182, 0.7767, 0.0168], ["O", "4c", 0.1282, 0.6141, 0.7292], ["O", "4c", 0.1497, 0.213, 0.3778], ["O", "4c", 0.1525, 0.7272, 0.3924], ["O", "4c", 0.156, 0.3714, 0.0841], ["O", "4c", 0.1919, 0.3162, 0.819], ["O", "4c", 0.195, 0.7471, 0.9577], ["O", "4c", 0.1979, 0.9097, 0.625], ["O", "4c", 0.2317, 0.7316, 0.3423], ["O", "4c", 0.233, 0.2144, 0.3064]], "relaxed_in": "r²SCAN", "starting_structure": "a calculated one from the Materials Project"}, "values": {"electron_mass_mₑ": 7.7, "electron_masses_by_direction_mₑ": {"along b": 6.2, "at 9° from the normal to the ab plane": 7.1, "at 9° from a": 12}, "electron_density_of_states_mass_mₑ": 5.2, "effective_density_of_conduction_states_at_300_K_per_cm3": 3e+20, "conduction_bottom_at": "zone-boundary point k = (1, 0, −0.5)", "distance_to_the_next_conduction_band_eV": 0.0, "hole_mass_mₑ": 18, "hole_masses_by_direction_mₑ": {"along b": 14, "along c": 16, "normal to the bc plane": 30}, "hole_density_of_states_mass_mₑ": 15, "effective_density_of_valence_states_at_300_K_per_cm3": 1.5e+21, "valence_top_at": "zone-boundary point k = (1, 0, −0.5)", "distance_to_the_next_valence_band_eV": 0.0}, "ground_state": {"method": "r²SCAN", "program": "dft", "energy_above_hull_meV_per_atom": 1, "magnetic_order": "none"}, "notes_on_the_results": {"notes": ["HSE06 puts the conduction bottom near k = (0.52, 0, −0.39), so the electrons' masses may differ from these.", "HSE06 puts the valence top near k = (0.2, 0.28, −0.32), so the holes' masses may differ from these.", "The remaining notes are on the crystal's structure and ground state.", "Without spin–orbit coupling, a wide gap in r²SCAN of an oxide of Bi is typically within about 10% of the measured edge of absorption."], "on_the_method": {"known_error": "We have no test on bands as narrow as its electrons' and holes', whose masses depend strongly on the functional, and whose real carriers often hop as small polarons."}}, "run_times": {"this_property": ["r²SCAN single point with band energies, 6 runs (55 atoms, 15 k-points): from 30 s (bands at 1 k-point) to 15 min (bands at 166 k-points) on 16 vCPUs (AMD EPYC), summing to 55 min.", "BoltzTraP2, band interpolation and Boltzmann transport (55 atoms, 13 bands, 312 irreducible k-points): 5 s on 4 vCPUs (AMD EPYC).", "Together these used 15 vCPU-hours."]}}